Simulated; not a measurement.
{"property": "XPS core-level shifts at a defect", "host": "tetragonal SrTiO₃", "formula": "SrTiO3", "space_group": "I4/mcm", "defect": "Re on a site of Ti", "symbol": "Re_Ti(+3)", "charge": 3, "series": ["Core-level shifts of the host's atoms around a guest on a site of Ti in tetragonal SrTiO₃"], "method": "Every value is calculated by DFT, and not measured, in the plane-wave PAW program VASP 6.6.1. The cell has 130 sites, on a lattice from r²SCAN in our DFT code, with one mean-value k-point, a cutoff of 410 eV and the PAW files O, Re_pv, Sr_sv and Ti_sv. The start is the lowest state of this charge in an earlier search of many sites, shapes and spins, in r²SCAN and HSE06. Its relaxation is in the meta-GGA r²SCAN, as a closed shell. That state's bonds, charges and core levels are used to choose at most three atoms, within 5.5 Å of the defect. On that structure, r²SCAN, the screened hybrid HSE06 and the GGA PBEsol give each one's binding energy as the difference of two total energies (ΔSCF), without and with a whole core hole. Its electron leaves the cell, the valence electrons relax, and the atoms and the other core electrons are held. The hole has no spin, and there is no spin–orbit coupling. Such an energy holds a constant of the PAW file, so only its shift is given, from a reference in the same supercell. Our own code aligns each cell with the perfect one by its far atoms' core levels, and takes out the potential of a charged defect's images, as Kumagai and Oba's point charges (Phys. Rev. B 89, 195205) in the crystal's calculated static permittivity. Bader charges are from critic2, with the smooth valence density summed in the whole density's basins, so they can differ from all-electron ones. The warm-ups start from neutral atoms' density, which in a charged cell draws a harmless warning from VASP's mixer (BRMIX).", "definitions": "A positive shift is to a higher binding energy. It's that between two peaks of one sample, with one Fermi level, in the limit of few defects. A defect that moves the Fermi level also moves all the peaks together, which isn't counted. A charged defect's own potential is counted, with no screening by free carriers or by a nearby defect of the other sign. The initial-state part is from the Kohn–Sham core level in the ground state, and the screening part is the rest, which is negative where the electrons screen the hole better than at the reference. The final state is the one that an SCF with a closed shell reached, and there are no satellites, widths or intensities. Few atoms lie beside a dilute defect, so a shift doesn't show that its peak could be seen. A small v is a vacancy.", "lab_check": "This method missed its lab check, whose mark was a mean miss of 25%. On 36 shifts of a host's atom with one or two known bonds changed, r²SCAN's mean miss was 0.63 eV, or 56% of the measured shifts' mean size (59% in HSE06 and 52% in PBEsol). Of the 34 that were measured at 0.3 eV or more, it gave 33 the right sign and 1 almost no shift, but it gave the smaller shift of Si–H in silicon the wrong sign. All are lines of O, C, Si, Ge or As, so no metal's line was checked, and none was measured at a lone defect in a bulk crystal. They are of the same bond at a surface, at an interface or in a film, where its strain, screening and charge differ. Our shift was too large in 13 of the 14 where our defect was charged (mostly O–H), and too small in 15 of the 22 where it was neutral. On 6 shifts between two forms of a guest, mostly in heavily doped or implanted samples, r²SCAN's mean miss was 2.55 eV (89%), with every sign right. Most of that miss is from two shifts in SiO₂ between forms of opposite charge, which it made about 2.5 times too large.", "known_error": "In our tests in r²SCAN, a cell about twice as large moved 35 shifts at 16 charged defects by a mean 0.02 eV (1.5% of their mean size) and at most 0.08, and 12 shifts at 6 neutral ones by a mean 0.04 eV (6%) and at most 0.15, at a deep defect in silicon. A cutoff of 600 eV with harder PAW files for the light elements moved 20 shifts by a mean 0.01 eV (0.7%). Like atoms' core levels in the perfect cells differ by up to 0.04 eV, and mostly by under 0.01, so a shift of under 0.1 eV means little. Searching 47 defects again, with three times the random moves, found a state that was over 0.1 eV lower at 5 of their 154 stable charges (3%), all in oxides.", "notes": ["Re's own line isn't given, as this defect is the reference for Re's other forms in this crystal."], "lines": [{"line": "O 1s", "atom": "O2", "which": "the O whose bonds the defect changes most, or one of several such, which is on or near a site of its own, 1.9 Å from the nearest part of the defect", "neighbours_in_r²SCAN": "1 Re at 1.87 Å, 1 Ti at 2.13 Å and 4 Sr at 2.75 to 2.93 Å", "Bader_charge_in_r²SCAN_e": -1.16, "against": "the line of O on the same kind of site in the perfect crystal", "note": "With the hole the far atoms feel only part of the charge that they do of a hole in the perfect crystal (73% in r²SCAN and 73% in PBEsol). So some charge may have fallen towards that hole, or another final state may lie close by, and this shift is less sure.", "shift_eV": {"r²SCAN": 0.98, "HSE06": 1.07, "PBEsol": 0.88}, "shift_from_the_mean_line_of_all_its_sites_eV": {"r²SCAN": 0.98, "HSE06": 1.07, "PBEsol": 0.88}, "agreement_between_methods": "The three methods agree on the sign. They span 0.19 eV, or 19% of their mean size.", "parts_in_r²SCAN_eV": {"initial_state": 1.23, "screening": -0.25}, "alignment_and_images_included_in_r²SCAN_eV": 0.03, "reference_sites_in_r²SCAN": [{"is_this_atom's": true, "share": 0.67, "neighbours": "2 Ti at 1.96 Å and 4 Sr at 2.67 to 2.85 Å", "Bader_charge_e": -1.31, "shift_from_the_mean_eV": 0.0}, {"share": 0.33, "neighbours": "2 Ti at 1.96 Å and 4 Sr at 2.76 Å", "Bader_charge_e": -1.31, "shift_from_the_mean_eV": 0.01}]}, {"line": "Ti 2p", "atom": "Ti19", "which": "of the Ti at and around the defect, the one with the largest initial-state shift, which is on or near a site of its own, 5.5 Å from the nearest part of the defect", "neighbours_in_r²SCAN": "6 O at 1.92 to 2.00 Å", "Bader_charge_in_r²SCAN_e": 2.31, "against": "the line of Ti in the perfect crystal", "shift_eV": {"r²SCAN": 0.1, "HSE06": 0.1, "PBEsol": 0.1}, "agreement_between_methods": "The three methods agree that it's within 0.1 eV of zero. They span 0.00 eV, or 0% of their mean size.", "parts_in_r²SCAN_eV": {"initial_state": 0.07, "screening": 0.03}, "alignment_and_images_included_in_r²SCAN_eV": 0.03, "reference_sites_in_r²SCAN": [{"neighbours": "6 O at 1.96 Å", "Bader_charge_e": 2.29}]}], "structure_in_r²SCAN": {"shape": "One Re lies on a 6-fold site of Ti, with 6 O at 1.87 to 1.88 Å.", "largest_force_eV_per_Å": 0.02, "nearest_and_most_shifted_atoms": {"columns": "atom, x, y and z (Å from the defect's middle), Bader charge (e), and initial-state shift (eV; O 1s, Sr 3d and Ti 2p) from its own site in the perfect crystal, or for one of the defect's own atoms from its reference", "rows": ["Re1 0.000 0.000 0.000 +2.95 –", "O2 1.274 1.374 -0.053 -1.16 +1.23", "O3 -0.023 -0.063 -1.874 -1.16 +1.22", "O4 1.374 -1.277 0.029 -1.16 +1.23", "O5 -1.280 -1.373 0.063 -1.17 +1.21", "O6 -1.378 1.276 -0.022 -1.17 +1.22", "O7 0.020 0.061 1.881 -1.17 +1.18", "Sr8 -2.822 -0.007 1.999 +1.64 +0.05", "Sr9 0.005 2.834 1.992 +1.64 +0.04", "Sr10 0.006 -2.832 2.000 +1.64 +0.04", "Sr11 2.833 -0.006 2.002 +1.64 +0.04", "Sr12 -2.819 0.006 -2.023 +1.64 +0.04", "Sr13 0.005 -2.831 -2.010 +1.64 +0.04", "Sr14 2.832 0.009 -2.016 +1.64 +0.04", "Sr15 0.007 2.831 -2.018 +1.64 +0.03", "Ti16 -2.820 2.833 -0.034 +2.29 -0.01", "O17 4.066 1.324 -0.010 -1.29 +0.13", "O18 -4.069 -1.327 0.021 -1.29 +0.13", "Ti19 2.764 -2.759 -3.871 +2.31 +0.07"]}, "primitive_cell_Å": ["-5.5178 0.0000 0.0000", "0.0000 -5.5178 0.0000", "2.7589 2.7589 3.9129"], "supercell_matrix": [[-2, 1, 0], [-1, -1, 1], [2, 1, 3]], "nearest_image_Å": 12.3}, "run_times": ["r²SCAN relaxation in VASP, with core levels and a triplet's single point (130 atoms): 878 s on 16 vCPUs (AMD EPYC).", "r²SCAN relaxation of the perfect cell in VASP, with core levels and Bader charges (130 atoms): 259 s on 16 vCPUs (AMD EPYC).", "r²SCAN single point in VASP, and its Bader charges in critic2, 2 runs (130 atoms): 181 to 336 s each on 16 vCPUs (AMD EPYC, Intel Xeon).", "r²SCAN single points without a core hole and with each, in VASP, from a semilocal warm-up, 3 runs (130 atoms): 551 to 1,805 s each on 16 vCPUs (AMD EPYC).", "HSE06 single point without a core hole, in VASP, from a semilocal warm-up, 2 runs (130 atoms): 788 to 1,361 s each on 16 vCPUs (AMD EPYC).", "HSE06 single point with a core hole, in VASP, from a semilocal warm-up, 5 runs (130 atoms): 908 to 2,065 s each on 16 vCPUs (AMD EPYC, Intel Xeon).", "PBEsol single points without a core hole and with each, in VASP, from a semilocal warm-up, 3 runs (130 atoms): 331 to 914 s each on 16 vCPUs (AMD EPYC).", "PBEsol single point without a core hole, in VASP, from a semilocal warm-up (130 atoms): 203 s on 16 vCPUs (AMD EPYC)."]}